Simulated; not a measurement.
{"fragment": "CH4", "formula": "CH4", "face": "δ-Ni₂Si(100)", "about": "Part of a network of reactions for the thermal atomic layer deposition of Ni2Si on itself. The slab was cut from the crystal at rev-vdW-DF2's lattice (a = 5.016, b = 3.715, c = 7.040 Å), and is 6.9 Å thick, with its lowest 44% of atoms held and Ni outermost. In rev-vdW-DF2 it had the lowest surface energy, by only 1 to 3%, of 57 endings of 9 low-index faces that aren't polar, each in its smallest cell, at chemical potentials midway between those of the film's equilibria with its two neighbouring solids. In rev-vdW-DF2's tests of this slab with Cl, CO and an adatom, a finer k-mesh than the energies' moved an energy of adsorption by up to 0.007 eV (0.5%), a wider cell (where the site was the same) by 0.009 eV (0.7%), and more held layers by 0.07 eV (5.0%), where the percentages are of those energies' mean size. The film is taken to be this form of the crystal, though it may grow in another, or be amorphous.", "method": "Plane-wave PAW DFT. rev-vdW-DF2 made the structures and vibrations, from starts that learned potentials proposed, and r²SCAN+rVV10, optB88-vdW and RPBE are single points on those structures. optB88-vdW is close kin to rev-vdW-DF2, so their agreement shows little, and RPBE has no dispersion, so it binds large fragments too weakly. A star marks what is adsorbed. Each fragment is alone in its cell on a clean face, where a film that grows is crowded and rough. Energies are electronic, with no zero-point energy unless they say so. The slab is Ni48Si24, with its lowest 32 atoms held, in a cell of 1.05 nm² by 22.5 Å, with a dipole correction. Its k-mesh is 2×2 shifted for structures and 3×3 for energies, which are extrapolated from a Gaussian smearing of 0.2 eV. Each energy had a search for lower electronic states. rev-vdW-DF2's also tested for a magnet, and the other methods have spin only where it found one. Free molecules and solids were relaxed in rev-vdW-DF2 too, in cells and meshes of their own, and each method has one cutoff for them and the slab. Atoms count as bonded within 1.22 times the sum of their covalent radii plus 0.1 Å, and hollows of different stacking aren't told apart. Wavenumbers are with the slab held still, so by the reduced mass the stretch of a bond to one of its atoms is too low, by up to about half where that atom is much the lighter.", "search": "The learned potential PET-MAD relaxed 32 starts, which were made by docking it at random sites. It then tried 16 changes to the lowest. Another learned potential relaxed 96 more starts. DFT relaxed 5 of the proposed structures.", "known_errors": ["Against 9 binding energies of H, O and small molecules on Ru, Rh and Ir, derived from measurements, the mean absolute error was 0.33 eV (29% of the mean size) in rev-vdW-DF2, 0.49 (43%) in r²SCAN+rVV10, 0.33 (29%) in optB88-vdW and 0.29 (25%) in RPBE. In rev-vdW-DF2, all of them were too strong. RPBE's error is mostly that of NH₃ and two alkanes, which it binds too weakly or not at all. In rev-vdW-DF2, 7 differences between them of over 0.2 eV (0.61 on average) were 25% off, and 100% had the right sign. So rev-vdW-DF2 missed our pass mark (0.2 eV and 25%, with differences under 50% off and 85% right in sign). Trends between faces are barely tested. No measured case had a halogen, a precursor or a large ligand, or was on Mo or a compound.", "A random 75 early fragments were searched again, about three times as hard and from another seed. In rev-vdW-DF2 that found a state over 0.1 eV lower (3% of a mean formation energy) in 6 of them, by at most 0.8 eV. The larger ones among them had had about 50 to 65 starts on PET-MAD, where later ones have 112."], "adsorption_energy_eV": {"reaction": "CH4(g) → CH4*", "rev-vdW-DF2": -0.25, "r²SCAN+rVV10": -0.36, "optB88-vdW": -0.26, "RPBE": 0.08, "range": "0.44 eV, 185% of their mean size (0.11 eV without RPBE)", "signs": "differ, but only by RPBE's"}, "desorption": {"about": "Whole, by detailed balance with an ideal gas, assuming that every collision sticks with no barrier, on 15 sites a nm². It may react sooner. The adsorbate's atoms vibrate harmonically on a rigid slab, with imaginary modes and those under 50 cm⁻¹ raised to that, which understates the entropy of what is loosely bound.", "°C": [200, 300, 400], "rev-vdW-DF2_zero_point_change_on_adsorbing_eV": 0.02, "free_energy_of_adsorption_at_10_Pa_eV": {"rev-vdW-DF2": [0.65, 0.83, 1.0], "r²SCAN+rVV10": [0.54, 0.72, 0.89], "optB88-vdW": [0.65, 0.82, 1.0]}, "log10_rate_constant_per_s": {"rev-vdW-DF2": [11.2, 11.5, 11.7], "r²SCAN+rVV10": [10.1, 10.6, 10.9], "optB88-vdW": [11.2, 11.5, 11.7], "range": [1.1, 0.9, 0.8]}, "unbound_at_this_structure_or_too_weakly_bound_for_a_rate_in": ["RPBE"]}, "in_rev-vdW-DF2": {"bonded": "no bond to the slab", "bonds_to_the_slab_Å": "none, and the nearest contact is 1.90 Å", "own_bonds_Å": {"C1–H2": 1.1, "C1–H3": 1.12, "C1–H4": 1.09, "C1–H5": 1.1}, "bader_charge_e": 0.01, "bader_charges_e": {"C1": -0.05, "H2": 0.03, "H3": -0.02, "H4": 0.03, "H5": 0.02}, "work_function_eV": {"clean": 4.95, "with_it": 4.54}, "largest_move_of_a_slab_atom_Å": 0.07, "wavenumbers_cm-1": "51 58 80 135 202 281 1184 1273 1330 1463 1515 2713 2966 3033 3077", "poses_and_their_eV_above_it_on_the_structures_mesh": [["no bond to the slab", 0.0], ["no bond to the slab", 0.11]], "structure_Å": "C1 0.00 0.00 2.55; H2 -0.91 -0.23 3.11; H3 -0.26 0.84 1.85; H4 0.80 0.38 3.20; H5 0.35 -0.91 2.04"}, "run_times": ["a search for a fragment's poses with the learned potential PET-MAD (77 atoms): 141 s on 16 vCPUs (Intel Xeon).", "relaxations with a learned potential, and not DFT (77 atoms): 15 s on one shared H100.", "rev-vdW-DF2 relaxation of a slab, 6 runs (72 to 77 atoms): 23 to 234 s each on 16 vCPUs (AMD EPYC).", "rev-vdW-DF2 single point on a slab, with a search for lower electronic states, 3 runs (72 to 77 atoms): 21 to 200 s each on 16 vCPUs (AMD EPYC).", "r²SCAN+rVV10 single point on a slab, with a search for lower electronic states, 2 runs (72 to 77 atoms): 89 to 94 s each on 16 vCPUs (AMD EPYC).", "optB88-vdW single point on a slab, with a search for lower electronic states, 2 runs (72 to 77 atoms): 32 to 58 s each on 16 vCPUs (AMD EPYC).", "RPBE single point on a slab, with a search for lower electronic states, 2 runs (72 to 77 atoms): 26 to 27 s each on 16 vCPUs (AMD EPYC).", "rev-vdW-DF2 force constants of an adsorbate by finite differences in the DFT code (77 atoms): 521 s on 16 vCPUs (AMD EPYC)."]}